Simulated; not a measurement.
{"series": "Guests making the same hops into vacancies of amorphous Ta₂N, in which only the guest changes", "guest": "Bi", "host": "amorphous Ta₂N", "what": "One Bi atom on a site of Ta, hopping into a vacancy of that site's element beside it. A real glass needn't diffuse by vacancies, which can close up, above all when it's warm.", "method": "Plane-wave PAW DFT in our DFT code, in neutral cells at the host's own lattice, with a Gaussian smearing of 0.1 eV and no vibrational terms. r²SCAN relaxed the atoms to about 0.025 eV/Å, and ran climbing-image elastic bands to 0.06, at the one k-point (¼, ¼, ¼) and without the program's default test that a top has only one unstable direction. Its energies are single points with a search for lower electronic states, on a shifted 2×2×2 mesh, with a smooth cutoff centred on 510 eV, and are extrapolated to no smearing. PBEsol and RPBE have the same structures, scaled to the host's volume in that functional, with no relaxation or search of their own, so a very low barrier can come out negative. They start from r²SCAN's state, or for a foreign guest from V to Ni afresh, with a moment on it.", "search": "The learned potential PET-MAD-S 1.6 tried 24 random vacancies, each with up to three of its nearest like atoms. 23 stayed open at both ends of a hop with a barrier, and each took its easiest such hop. r²SCAN ran 12 of them for the host's own atom, and these are among those that it confirmed. So they aren't a fair sample of all its sites, and probably favour that atom over a guest. A guest starts from that atom's band. The potential also relaxed three bowed paths for it, and r²SCAN ran the lowest that went another way, if that was about as low. Other neighbours' hops, and the vacancy's way back round the guest, weren't tried.", "definitions": "The substitution energy is that of exchanging a host atom for the guest, with both elements as reservoirs. It and the binding count from any lower state to which the host relaxed once its atom was put back (host_settled_by_eV). A vacancy's formation energy is against its own element too. The binding is positive where the guest makes the vacancy cheaper to form. The barrier is the path's top over its start. The activation over the host's own atom is the guest's barrier, less that atom's on the same hop and less the binding. An element's reference is its crystal, relaxed in each functional: rhombohedral Bi; body-centred cubic Ta. A rate is (kT/h) exp(−barrier/kT), with that prefactor assumed, for a guest that is already at the start. It ignores the hop back, and so is no rate of diffusion. Neighbours lie within 0.45 Å of the sum of the two covalent radii. Charges and volumes are Bader's, and are null where the program warned of unstable basins at or beside the guest, and for Be, whose charges proved erratic. Moments are Hirshfeld's, and in a host that is otherwise no magnet a small one on the cell alone may be an artefact. atoms_near lists those within 3.6 Å of the guest, by their x, y and z from it in Å. band is at the one k-point, and gives each image's distance of the guest from its start in Å, and its energy in eV. Of the other bands, an unfinished one was usually stopped as too high, so its top is no saddle, and one to no well ends under 0.05 eV below its top. band's_warnings are the program's own codes. estimated_change_at_a_relaxed_volume_eV comes from the pressures and the bulk modulus, and isn't included in any value.", "lab_check": "This sort of host hasn't been checked. In metallic glasses, changes between guests in the main method's mean activation over the host's own atom missed those in measured activation energies of diffusion by 105% of their size.", "known_errors": "Sites differ, and one guest's barriers in one host scatter by a median 60% of their mean. A missed path leaves a barrier too high. Twice as many bowed paths from another seed moved 48 barriers by a mean of 0.000 eV (0.0% of their mean size). Going from the one k-point to the mesh moved 1309 barriers of voids and vacancies by a mean of 0.05 eV (5% of their mean size), and a 3×3×3 mesh then moved 16 voids' barriers by a mean of 0.02 eV (1% of their mean size). VASP's r²SCAN, on the same structures, differed from 23 barriers by a mean of 0.005 eV (0.5% of their mean size). The test of a top's order left 13 voids' barriers unchanged, 12 of them in metallic glasses. Three more, in trial cells of nitrides, gave no comparison, as the repeat found a lower start. No larger cell was tried.", "the_host": {"cells": "3 periodic cells with no surface, chosen from four or five for a low energy and no strong Bragg peak, though so small a cell can be partly ordered or demixed. Learned potentials quenched them from the melt (NEP89, under 1 GPa, at about 600 K/ps; PET-MAD-S 1.6 at about 3000 K/ps), with springs to keep hot anions from pairing. The learned PET-MAD-S 1.6 annealed each briefly and kept whichever of 460 or more local disturbances, swaps of unlike atoms among them, lowered it, and r²SCAN relaxed it to about zero stress. Such a glass can still settle further, and a deposited film can be more porous, less pure or crystalline.", "atoms_in_a_cell": {"N": 36, "Ta": 72}, "in_r²SCAN_without_spin": {"density_g_cm3": 14.87, "one_cell's_rough_bulk_modulus_GPa": 240, "states_at_the_Fermi_level_per_eV_and_atom": 0.42, "mean_Bader_charges_e": {"N": -1.76, "Ta": 0.88}}}, "over_the_hops": {"on_Ta_sites": {"substitution_energy_eV": {"count": 4, "mean": {"r²SCAN": 3.36, "PBEsol": 3.22, "RPBE": 3.19}, "r²SCAN's_range": [1.75, 5.03], "r²SCAN's_standard_error": 0.83, "methods'_agreement_beyond_0.05_eV": {"on_each_member's_sign": {"agree": 4, "disagree": 0}, "on_each_pair's_order": {"agree": 6, "disagree": 0}}}, "binding_to_the_vacancy_eV": null, "barrier_eV": {"count": 1, "mean": {"r²SCAN": 1.07, "PBEsol": 0.97, "RPBE": 0.89}, "methods'_agreement_beyond_0.05_eV": {"on_each_member's_sign": {"agree": 1, "disagree": 0}}}, "activation_over_the_host's_own_atom_eV": null}}, "hops": [{"hop": 1, "cell": 1, "between_sites_of": "Ta", "left_the_site": "With no vacancy beside it, the guest slid 1.0 Å off the site.", "no_binding": "Beside the vacancy the guest led to an arrangement that is lower for the host's own atom too, and that gain would count as binding.", "doubts": ["At the start, the guest lies over 1 Å from its place in the hop of the host's own atom."], "barrier_eV": {"r²SCAN": 1.07, "PBEsol": 0.97, "RPBE": 0.89}, "end_over_start_eV": {"r²SCAN": 0.7, "PBEsol": 0.68, "RPBE": 0.63}, "substitution_energy_eV": {"r²SCAN": 1.75, "PBEsol": 1.71, "RPBE": 1.76}, "barrier_of_the_host's_own_atom_eV": {"r²SCAN": 0.29, "PBEsol": 0.47, "RPBE": 0.35}, "vacancy's_formation_energy_with_no_guest_eV": {"r²SCAN": 2.66, "PBEsol": 2.77, "RPBE": 2.37}, "log10_of_the_hop's_rate_per_s": {"100 °C": {"r²SCAN": -1.5, "PBEsol": -0.2, "RPBE": 0.9, "spread": 2.4}, "400 °C": {"r²SCAN": 5.2, "PBEsol": 5.9, "RPBE": 6.5, "spread": 1.3}}, "host_settled_by_eV": {"r²SCAN": 0.05}, "in_r²SCAN": {"with_no_vacancy": {"distance_from_the_site_Å": 1.0, "neighbours": {"Ta": {"count": 10, "shortest_Å": 2.8, "mean_Å": 3.09}}, "charge_e": -0.77, "volume_Å³": 25.2, "moment_μB": 0.0}, "at_the_start": {"neighbours": {"Ta": {"count": 9, "shortest_Å": 2.79, "mean_Å": 3.08}}, "charge_e": -0.68, "volume_Å³": 26.8, "moment_μB": 0.0, "atoms_near": "Ta -1.81 1.37 -1.62; Ta 2.60 0.93 0.69; N -0.53 -2.19 1.81; Ta 2.31 -1.22 -1.47; Ta 0.91 -0.99 2.69; N 1.20 2.44 1.40; N -2.50 -0.67 -1.66; Ta 0.74 -2.99 0.42; Ta -0.83 -1.58 -2.59; Ta 1.02 1.35 -2.67; N -0.46 0.45 3.21; Ta 0.60 3.24 -0.38; N 0.78 -2.72 -1.79; Ta -2.20 -0.67 2.47; N 2.34 2.13 -1.21; N -0.64 0.30 -3.33"}, "at_the_top": {"neighbours": {"Ta": {"count": 8, "shortest_Å": 2.68, "mean_Å": 3.15}}, "charge_e": -0.27, "volume_Å³": 26.7, "moment_μB": 0.0}, "moving_most_across_the_top": "the guest", "at_the_end": {"neighbours": {"N": {"count": 1, "shortest_Å": 2.6, "mean_Å": 2.6}, "Ta": {"count": 7, "shortest_Å": 2.73, "mean_Å": 2.96}}, "charge_e": -0.26, "volume_Å³": 25.1, "moment_μB": 0.0}, "jump_Å": 2.28, "neighbours_left_behind": 6, "other_atoms_that_moved_over_1_Å": [], "band": [[0.0, 0.0], [0.1, 0.04], [0.3, 0.22], [0.5, 0.47], [0.8, 0.8], [1.1, 0.96], [1.4, 1.03], [1.7, 0.93], [1.9, 0.79], [2.1, 0.65], [2.3, 0.63]], "moved_with_spin": false, "rise_in_the_cell's_pressure_from_start_to_top_GPa": 0.4, "estimated_change_at_a_relaxed_volume_eV": {"barrier": -0.01}}, "notes_on_the_results": {"doubts": ["At the end, a host atom lies over 1 Å from its place in the hop of the host's own atom."]}}, {"hop": 2, "cell": 1, "between_sites_of": "Ta", "no_barrier": "The guest hardly rests at its start, as its path rises by under 0.05 eV, on the band or in the single points.", "no_binding": "The pair falls from its start with hardly any barrier, so that is no resting place.", "substitution_energy_eV": {"r²SCAN": 4.54, "PBEsol": 4.23, "RPBE": 4.26}, "barrier_of_the_host's_own_atom_eV": {"r²SCAN": 1.17, "PBEsol": 1.09, "RPBE": 1.15}, "vacancy's_formation_energy_with_no_guest_eV": {"PBEsol": 1.79, "RPBE": 1.34}, "in_r²SCAN": {"with_no_vacancy": {"distance_from_the_site_Å": 0.3, "neighbours": {"N": {"count": 3, "shortest_Å": 2.33, "mean_Å": 2.46}, "Ta": {"count": 11, "shortest_Å": 2.76, "mean_Å": 3.14}}, "charge_e": 0.32, "volume_Å³": 19.4, "moment_μB": 0.0}, "at_the_start": {"neighbours": {"N": {"count": 2, "shortest_Å": 2.4, "mean_Å": 2.43}, "Ta": {"count": 7, "shortest_Å": 2.71, "mean_Å": 2.98}}, "charge_e": 0.04, "volume_Å³": 23.2, "moment_μB": 0.0, "atoms_near": "N -2.03 -1.27 -0.19; N 2.37 0.64 0.30; N -1.80 1.89 0.70; Ta -0.83 2.23 -1.30; Ta 2.39 -1.45 0.27; Ta -1.65 -1.29 1.92; Ta -0.54 -2.83 -0.57; Ta 1.82 2.43 -0.26; Ta -2.53 -0.01 -1.74; N -0.99 0.29 3.07; N 2.53 -1.16 -1.82; N -0.56 -2.12 -2.57; Ta 2.41 0.88 2.34"}}}, {"hop": 3, "cell": 2, "between_sites_of": "Ta", "no_barrier": "The guest hardly rests at its start, as its path rises by under 0.05 eV, on the band or in the single points.", "no_binding": "The pair falls from its start with hardly any barrier, so that is no resting place.", "substitution_energy_eV": {"r²SCAN": 2.12, "PBEsol": 2.0, "RPBE": 2.13}, "barrier_of_the_host's_own_atom_eV": {"r²SCAN": 0.72, "PBEsol": 0.58, "RPBE": 0.71}, "vacancy's_formation_energy_with_no_guest_eV": {"r²SCAN": 1.71, "PBEsol": 1.98, "RPBE": 1.4}, "in_r²SCAN": {"with_no_vacancy": {"distance_from_the_site_Å": 0.2, "neighbours": {"Ta": {"count": 9, "shortest_Å": 2.79, "mean_Å": 3.02}}, "charge_e": -0.8, "volume_Å³": 26.0, "moment_μB": 0.0}, "at_the_start": {"neighbours": {"N": {"count": 1, "shortest_Å": 2.46, "mean_Å": 2.46}, "Ta": {"count": 8, "shortest_Å": 2.84, "mean_Å": 3.21}}, "charge_e": -0.06, "volume_Å³": 26.2, "moment_μB": 0.0}}}, {"hop": 4, "cell": 3, "between_sites_of": "Ta", "no_barrier": "From both sites the guest relaxed to within 1 Å of one place, so it makes no hop between them.", "no_binding": "The guest's places with and without the vacancy are 2.8 Å apart, so the difference between two sites would count as binding.", "doubts": ["At the start, the guest lies over 1 Å from its place in the hop of the host's own atom."], "substitution_energy_eV": {"r²SCAN": 5.03, "PBEsol": 4.95, "RPBE": 4.6}, "barrier_of_the_host's_own_atom_eV": {"r²SCAN": 0.5, "PBEsol": 0.61, "RPBE": 0.48}, "vacancy's_formation_energy_with_no_guest_eV": {"PBEsol": 2.78, "RPBE": 2.59}, "in_r²SCAN": {"with_no_vacancy": {"distance_from_the_site_Å": 0.3, "neighbours": {"N": {"count": 4, "shortest_Å": 2.53, "mean_Å": 2.54}, "Ta": {"count": 8, "shortest_Å": 2.85, "mean_Å": 2.99}}, "charge_e": 0.21, "volume_Å³": 20.7, "moment_μB": 0.0}, "at_the_start": {"neighbours": {"Ta": {"count": 10, "shortest_Å": 2.98, "mean_Å": 3.12}}, "charge_e": -0.76, "volume_Å³": 28.7, "moment_μB": 0.0, "atoms_near": "Ta 2.78 -0.62 0.87; Ta 2.39 1.57 -1.00; Ta -2.52 -0.84 1.46; Ta 0.61 -2.50 1.68; Ta -1.41 2.72 0.27; Ta 1.42 -2.54 -1.05; Ta 0.23 -0.12 3.08; Ta -2.87 0.37 -1.26; Ta -1.65 -2.64 -0.72; N -0.27 -2.37 -2.13; N -1.67 2.12 -1.79; Ta 1.72 2.12 2.09; N -0.15 1.96 2.96"}}}], "run_times": ["r²SCAN relaxations and elastic bands in our DFT code, for a hop into a vacancy, 4 runs (107 atoms): 40 to 65 s each on one H200.", "searches for lower electronic states, and single points in r²SCAN, PBEsol and RPBE, in our DFT code, 6 runs (107 to 108 atoms): 59 to 171 s each on one H200.", "a search for paths on the learned potential PET-MAD-S 1.6, 4 runs (107 atoms): 40 to 726 s each on 4 vCPUs (AMD EPYC, Intel Xeon).", "r²SCAN relaxations and elastic bands in our DFT code, for a hop into a vacancy, 4 runs (107 atoms): 576 to 3,561 s each on 16 vCPUs (AMD EPYC 9755, Intel Xeon 6975P-C).", "searches for lower electronic states, and single points in r²SCAN, PBEsol and RPBE, in our DFT code, 5 runs (107 to 108 atoms): 56 to 177 s each on one H100.", "r²SCAN relaxations in our DFT code, of a guest on the host's site, 4 runs (108 atoms): 236 to 330 s each on 8 vCPUs (AMD EPYC).", "searches for lower electronic states, and single points in r²SCAN, PBEsol and RPBE, in our DFT code, 5 runs (108 atoms): 1,716 to 5,421 s each on 16 vCPUs (AMD EPYC 9755, Intel Xeon 6975P-C, Intel Xeon Platinum 8259CL).", "r²SCAN relaxation of an element's crystal in our DFT code, 2 runs (1 to 2 atoms): 11 to 18 s each on 8 vCPUs (AMD EPYC).", "PBEsol relaxation of an element's crystal in our DFT code, 2 runs (1 to 2 atoms): 8 to 12 s each on 8 vCPUs (AMD EPYC).", "RPBE relaxation of an element's crystal in our DFT code, 2 runs (1 to 2 atoms): 9 to 13 s each on 8 vCPUs (AMD EPYC)."]}